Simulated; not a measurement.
{"formula": "CaAl3Ge", "space_group": "I4mm", "property": "orbital make-up of the electronic states", "method": {"name": "r²SCAN, with Löwdin's projections of the states", "program": "our DFT code", "known_error": "In our tests on 61 crystals, our DFT code and VASP agreed within 0.05 eV on a centre and 1 point on a share nine times in ten, but another choice of orbitals often changes a share by 10 to 60% of itself, and typically moves a centre by 0.1 eV, or by 0.3 for an early metal's d and 0.7 for a metal's p."}, "notes": ["Our DFT code projects the states on free atoms' orbitals, made orthogonal by Löwdin's method, and our own script averages over energy, so counts and shares are approximate.", "A shell's centre is the mean energy of the middle 80% of its filled states, over all its element's atoms, and its marks are the means around their 10% and 90% points. Its count includes its share of the bonds, so a formally empty shell has one too.", "Energies are from the Fermi level, and states are counted down to −17 eV. A shell may have gaps between its marks, so its centre is a mean and needn't be a level. Weight in a distant band can pull a mark far out, and the centre too.", "Densities of states are of both spins, and are converged to about 5%, except beside narrow peaks and in dips. Those at the Fermi level are averaged over about 0.1 eV, so beside a steep edge they take in its tail.", "The rest of the states lies in shells that aren't named, such as most elements' outer s, or in no orbital, as between the atoms. Most metals' empty p shells aren't projected on, so their neighbours' counts and shares take in part of that weight.", "The empty d shell of Ca is projected on for the shares, and not for the counts.", "The d shell of Ca is wide enough to take in part of the neighbours' states, so its weight at the Fermi level can be too high."], "values": {"filled_shells": {"Al 3p": {"electrons_per_atom": 2.3, "centre_eV": -3.96, "lower_mark_eV": -8.9, "upper_mark_eV": -1.0}, "Ge 4s": {"electrons_per_atom": 1.4, "centre_eV": -9.11, "lower_mark_eV": -11.1, "upper_mark_eV": -2.4}, "Ge 4p": {"electrons_per_atom": 3.3, "centre_eV": -3.74, "lower_mark_eV": -6.8, "upper_mark_eV": -1.3}}, "states_at_the_fermi_level_per_eV_per_atom": 0.5, "mean_states_per_eV_per_atom_in_ranges_from_the_fermi_level": {"−1.5 to 0 eV": 0.28, "−0.3 to 0 eV": 0.44, "0 to 0.3 eV": 0.44, "0 to 1.5 eV": 0.49}, "shares_at_the_fermi_level_percent": {"Al 3p": 35, "Ca 3d": 22, "Ge 4p": 12, "Ge 4s": 8, "the rest": 23}, "states_at_the_fermi_level_per_eV_per_atom_of_its_element": {"Ca 3d": 0.54, "Al 3p": 0.29, "Ge 4s": 0.2, "Ge 4p": 0.3}}, "structure": {"cell": {"a": 4.309, "c": 11.012}, "sites": [["Ca", "2a", 0, 0, 0], ["Al", "2a", 0, 0, 0.38], ["Al", "4b", 0, 0.5, 0.2477], ["Ge", "2a", 0, 0, 0.6096]], "relaxed_in": "r²SCAN", "starting_structure": "a calculated one from the Alexandria database"}, "ground_state": {"method": "r²SCAN", "program": "our DFT code", "energy_above_hull_meV_per_atom": 90, "magnetic_order": "none"}, "notes_on_the_results": {"notes": ["Within 1.5 eV of the Fermi level the density of states, per eV and atom and averaged over about 0.1 eV, is highest (0.72) at +1.35 eV. Within 1.5 eV of the Fermi level it is lowest (0.20) at −1.05 eV.", "The remaining notes are on the crystal's structure and ground state.", "The crystal's relaxation began in space group Cm with 5 atoms in the primitive cell, and ended within 0.03 Å of the higher symmetry of space group I4mm."]}, "run_times": {"this_property": ["Our DFT code, r²SCAN single point with density of states, 2 runs (5 atoms, 567 k-points, 3,072-point k-mesh for the density of states): 18 to 27 s each on 16 vCPUs (AMD EPYC).", "Of these, the runs added for the analysis of the shells (methods run: r²SCAN) used 4.8 vCPU-minutes.", "Of these, the runs added for the analysis of the Fermi level (methods run: r²SCAN) used 7.2 vCPU-minutes.", "A calculation may also rest on runs that weren't added for it."]}}